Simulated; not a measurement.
{"step": "SiH4* → SiH3* + H*", "covered_by": "Co*, 24 in the cell, or 20.5 a nm²", "face": "CoSi(100)", "about": "Part of a network of reactions for the thermal atomic layer deposition of CoSi on itself. The slab was cut from the crystal at rev-vdW-DF2's lattice (a = 4.419 Å), and is 7.5 Å thick, with its lowest 50% of atoms held and Co and Si outermost. In rev-vdW-DF2 it had the lowest surface energy, by only 1 to 3%, of 29 endings of 6 low-index faces that aren't polar, each in its smallest cell, at chemical potentials midway between those of the film's equilibria with its two neighbouring solids. In rev-vdW-DF2's tests of this slab with Cl, CO and an adatom, a finer k-mesh than the energies' moved an energy of adsorption by up to 0.008 eV (0.5%), a wider cell (where the site was the same) by 0.005 eV (0.3%), and more held layers by 0.01 eV (0.7%), where the percentages are of those energies' mean size. The clean slab has no moment in rev-vdW-DF2, but r²SCAN+rVV10 has a magnetic state that is 20 meV an atom lower, which isn't used.", "method": "Plane-wave PAW DFT in our DFT code. rev-vdW-DF2 made the structures and vibrations, from starts that learned potentials proposed, and r²SCAN+rVV10, optB88-vdW and RPBE are single points on those structures. optB88-vdW is close kin to rev-vdW-DF2, so their agreement shows little. RPBE has no dispersion, so it binds large fragments too weakly, to the slab and to each other. A star marks what is adsorbed. Energies are electronic, with no zero-point energy unless they say so. PET-MAD ran with D3 dispersion. The slab is Co48Si48, with its lowest 48 atoms held, in a cell of 1.17 nm² by 25 Å, with a dipole correction. Its k-mesh is 2×2 shifted for structures and 3×3 for energies, which are extrapolated from a Gaussian smearing of 0.2 eV. Each energy had a search for lower electronic states. rev-vdW-DF2's also tested for a magnet, and the other methods have spin only where it found one. In a bond or a structure the slab's atoms are marked (s) and the layer's (l), and z is from the slab's highest atom under the layer alone. Atoms count as bonded within 1.22 times the sum of their covalent radii plus 0.1 Å, and hollows of different stacking aren't told apart. Wavenumbers are with the slab held still, so by the reduced mass the stretch of a bond to one of its atoms is too low, by up to about half where that atom is much the lighter. The layer is held still too, so the stretch of a heavy atom's bond to one of its light atoms can be several times too low. The layer serves as the surface. Its atoms stay near their places in the lowest arrangement found in which all touch the slab, and none of the slab's moves by over about 1.8 Å. Each energy is taken against that layer alone. Whatever the equation names is added to the whole layer. Whether such a layer would form, or last at a process's temperature, isn't tested here. Each reactant and product is at its lowest found, in a cell of its own with the whole layer.", "the_layer_alone_in_rev-vdW-DF2": {"copies_by_their_bonds": {"Co to 1 Co and 1 Si": 12, "Co to 2 Co and 3 Si": 6, "Co to 3 Co and 2 Si": 6}, "contacts_of_bonding_length_between_copies": {"Co–Co": 72}}, "search": "The learned potential PET-MAD began 18 scans and 40 guesses with the bonds half made, and refined the lowest. DFT tried 3 of its lowest paths, and a lower one may exist. Moves between sites are taken to be faster than the step.", "known_errors": ["Against 15 barriers of small molecules on Ru, Rh, Ir and NiAl, derived from measurements (three are those of functionals that match molecular beams, one of them RPBE), the mean absolute error was 0.41 eV (46% of the mean size) in rev-vdW-DF2, 0.50 (55%) in r²SCAN+rVV10, 0.35 (39%) in optB88-vdW and 0.16 (18%) in RPBE. On average rev-vdW-DF2 put the 7 from the gas 0.56 eV (77%) too low, the 5 splittings on the surface 0.29 eV (31%) too low and the 3 recombinations 0.28 eV (22%) too high. In rev-vdW-DF2, 29 differences between them of over 0.2 eV (0.87 on average) were 58% off, and 86% had the right sign. So rev-vdW-DF2 missed our pass mark (0.2 eV and 25%, with differences under 50% off and 85% right in sign). RPBE met it. Trends between faces are barely tested. No measured case had a halogen, a precursor or a large ligand, or was on Mo or a silicide.", "That check is of clean faces. Among spectators only two values were checked, water's binding among O on Ru and CO's barrier to burning among O on Rh (with 0.44 of a layer, against the measured 0.5), and the mean absolute error was 0.18 eV (20% of the mean size) in rev-vdW-DF2, 0.33 (37%) in r²SCAN+rVV10, 0.18 (21%) in optB88-vdW and 0.27 (30%) in RPBE. These are too few for a pass.", "A lower arrangement may exist. A fragment that is no step's reactant has seldom had such a start.", "Of 161 random states and tops on covered faces, a search twice as long from another seed found one lower by over 0.1 eV for 29 (18%), by 1.12 eV at most, and only a higher one for 25. It found one for 1 of the 2 that had none.", "In 14 random cases with no spin in the narrower cells, VASP's r²SCAN+rVV10 gave the saddles' heights over their two ends within 0.008 eV of this program's on average (1.0% of their mean size), and 0.04 eV at worst."], "outcome": "The top is a saddle that was converged on DFT's forces, with a negative curvature along its mode. DFT relaxations from its two sides gave the structures before and after it. Those could stop at 0.05 eV/Å, so either may be a shelf and no true minimum.", "top_above_the_reactants_eV": {"covered": {"rev-vdW-DF2": 0.01, "r²SCAN+rVV10": 0.04, "optB88-vdW": 0.01, "RPBE": 0.0, "range": "0.04 eV, of values near zero (0.03 eV without RPBE)"}}, "top_above_the_free_molecule_eV": {"covered": {"rev-vdW-DF2": -1.69, "optB88-vdW": -1.59, "RPBE": -1.0, "signs": "agree"}, "clean": {"rev-vdW-DF2": -0.98, "r²SCAN+rVV10": -1.15, "optB88-vdW": -0.89, "RPBE": -0.4}}, "top_above_the_products_eV": {"covered": {"rev-vdW-DF2": 1.07, "r²SCAN+rVV10": 1.3, "optB88-vdW": 0.92, "RPBE": 0.92, "range": "0.38 eV, 36% of their mean size (0.38 eV without RPBE)"}, "clean": {"rev-vdW-DF2": 0.45, "r²SCAN+rVV10": 0.59, "optB88-vdW": 0.33, "RPBE": 0.37}}, "reaction_energy_eV": {"covered": {"rev-vdW-DF2": -1.06, "r²SCAN+rVV10": -1.27, "optB88-vdW": -0.9, "RPBE": -0.92, "range": "0.37 eV, 36% of their mean size (0.37 eV without RPBE)", "signs": "agree"}}, "rise_of_the_top_from_the_clean_face_eV": {"rev-vdW-DF2": -0.71, "optB88-vdW": -0.7, "RPBE": -0.6, "range": "0.11 eV, 16% of their mean size (0.01 eV without RPBE)", "signs": "agree"}, "rates": {"about": "By transition-state theory, at kT/h over the highest in free energy of the top and the two sides, with no tunnelling, diffusion or count of equivalent paths. Where two fragments meet, a constant is per site, and is to be multiplied by both coverages. The adsorbate's atoms vibrate harmonically on a rigid slab, with imaginary modes and those under 50 cm⁻¹ raised to that, which understates the entropy of what is loosely bound. They leave out the layer's own vibrations and the entropy of its arrangements.", "°C": [200, 300, 400], "forward": {"rev-vdW-DF2_zero_point_change_to_the_top_eV": -0.03, "rev-vdW-DF2_prefactor_over_the_top_at_300_°C_per_s": "3.2e+12", "log10_rate_constant_per_s": {"rev-vdW-DF2": [12.6, 12.6, 12.6], "r²SCAN+rVV10": [12.4, 12.4, 12.5], "optB88-vdW": [12.6, 12.6, 12.6], "RPBE": [12.8, 12.8, 12.7], "range": [0.4, 0.4, 0.2], "range_without_RPBE": [0.2, 0.2, 0.1]}}, "backward": {"rev-vdW-DF2_zero_point_change_to_the_top_eV": 0.03, "rev-vdW-DF2_prefactor_over_the_top_at_300_°C_per_s": "1.5e+13", "log10_rate_constant_per_s": {"rev-vdW-DF2": [1.4, 3.5, 5.0], "r²SCAN+rVV10": [-1.1, 1.5, 3.2], "optB88-vdW": [3.0, 4.9, 6.1], "RPBE": [3.1, 4.9, 6.1], "range": [4.2, 3.4, 2.9], "range_without_RPBE": [4.1, 3.4, 2.9]}}, "from_the_gas": {"about": "Of an ideal gas that is trapped at every collision, and then either leaves or takes this step, on 15 sites a nm².", "collisions_per_site_and_s_at_10_Pa": [14000.0, 13000.0, 12000.0], "log10_chance_per_collision": {"rev-vdW-DF2": [0.0, 0.0, 0.0], "r²SCAN+rVV10": [0.0, 0.0, 0.0], "optB88-vdW": [0.0, 0.0, 0.0], "RPBE": [0.0, 0.0, 0.0], "range": [0.0, 0.0, 0.0], "range_without_RPBE": [0.0, 0.0, 0.0]}}}, "in_rev-vdW-DF2": {"apart": {"SiH4*": "Si to 2 Co; H to 1 Co (×2)", "H*": "H to 3 Co", "SiH3*": "Si to 5 Co; H to 1 Co (×2)"}, "along_the_path": {"before": {"eV_against_the_top_on_the_structures_mesh": -0.01, "parting_Si1–H2_Å": 1.74, "bonded": "Si to 2 Co; H to 1 Co (×2)"}, "top": {"eV_against_the_top_on_the_structures_mesh": 0.0, "parting_Si1–H2_Å": 1.85, "bonded": "Si to 2 Co; H to 1 Co (×2)"}, "after": {"eV_against_the_top_on_the_structures_mesh": -0.04, "parting_Si1–H2_Å": 2.48, "bonded": "Si to 2 Co; H to 2 Co; H to 1 Co"}}, "at_the_top": {"bonds_to_the_slab_Å": {"Si1–Co(l)": [2.27, 2.3], "H2–Co(l)": [1.56], "H5–Co(l)": [1.55]}, "own_bonds_Å": {"Si1–H2": 1.85, "Si1–H3": 1.5, "Si1–H4": 1.49, "Si1–H5": 1.75}, "bader_charge_e": -0.07, "bader_charges_e": {"Si1": 1.96, "H2": -0.33, "H3": -0.64, "H4": -0.65, "H5": -0.41}, "work_function_eV": {"the_layer_alone": 5.01, "with_it": 5.0}, "moment_of_the_cell_μB": {"the_layer_alone": 41.32, "with_it": 39.65}, "wavenumbers_cm-1": "161i 78 194 284 307 468 568 661 740 919 936 1647 1683 2118 2132", "structure_Å": "Si1 0.00 0.00 4.03; H2 -1.54 0.94 3.60; H3 -0.55 -1.05 4.94; H4 0.52 1.10 4.90; H5 1.52 -0.80 3.69; Co(l) -1.21 0.43 2.16; Co(l) 1.24 -0.57 2.18"}}, "notes": ["On the clean face, the saddle's mode hardly changes the reacting Si–H distance, so it's mainly another motion, such as a turn, a slide or an approach to the slab."], "doubts": ["Some of these results are doubtful; see the notes after them."], "notes_on_the_results": {"doubts": ["SiH4* has a moment, but r²SCAN+rVV10 would make the whole slab a magnet. So that method ran without spin, and its energy includes rev-vdW-DF2's change with spin, of -4.44 eV.", "On PET-MAD 27 of 32 starts of SiH4* broke up, so it may split as it lands. Its state is only the lowest that stayed whole.", "H* has a moment, but r²SCAN+rVV10 would make the whole slab a magnet. So that method ran without spin, and its energy includes rev-vdW-DF2's change with spin, of -4.86 eV.", "SiH3* has a moment, but r²SCAN+rVV10 would make the whole slab a magnet. So that method ran without spin, and its energy includes rev-vdW-DF2's change with spin, of -4.45 eV.", "In rev-vdW-DF2 1 of 5 starts of SiH3* didn't stay as they were. The lowest of those became SiH2* + H*, 0.34 eV below the given state, which may be short-lived.", "The top has a moment, but r²SCAN+rVV10 would make the whole slab a magnet. So that method ran without spin, and its energy includes rev-vdW-DF2's change with spin, of -4.44 eV.", "The layer alone has a moment, but r²SCAN+rVV10 would make the whole slab a magnet. So that method ran without spin, and its energy includes rev-vdW-DF2's change with spin, of -4.89 eV.", "In rev-vdW-DF2 the minimum just after the top is shallow, and lies about 1.03 eV above the products' own states. The way on from there wasn't followed, so the barrier may be too low."]}, "run_times": ["a search for a fragment's layers with the learned potential PET-MAD (124 atoms): 4,373 s on 16 vCPUs (AMD EPYC).", "anneals by molecular dynamics, and relaxations with a learned potential, and not DFT (120 atoms): 119 s on one shared H100.", "relaxations with a learned potential, and not DFT (120 atoms): 2 s on one shared H100.", "rev-vdW-DF2 relaxation of a slab in our DFT code, 4 runs (120 atoms): 285 to 376 s each on 16 vCPUs (AMD EPYC).", "rev-vdW-DF2 single point on a slab in our DFT code, with a search for lower electronic states, 3 runs (120 to 125 atoms): 233 to 464 s each on 32 vCPUs (AMD EPYC, Intel Xeon).", "a search for a fragment's poses with the learned potential PET-MAD (125 atoms): 583 s on 16 vCPUs (Intel Xeon).", "a search for a step's saddles with the learned potential PET-MAD (125 atoms): 1,300 s on 16 vCPUs (AMD EPYC).", "rev-vdW-DF2 search for a saddle and its ends in our DFT code, with the learned potential PET-MAD choosing the steps (125 atoms): 2,049 s on 16 vCPUs (AMD EPYC).", "r²SCAN+rVV10 single point on a slab in our DFT code, with a search for lower electronic states, 2 runs (120 to 125 atoms): 263 to 279 s each on 16 vCPUs (AMD EPYC).", "rev-vdW-DF2 single point on a slab in our DFT code, with a search for lower electronic states, 3 runs (120 to 125 atoms): 80 to 205 s each on 16 vCPUs (AMD EPYC).", "optB88-vdW single point on a slab in our DFT code, with a search for lower electronic states, 2 runs (120 to 125 atoms): 328 to 389 s each on 32 vCPUs (Intel Xeon).", "RPBE single point on a slab in our DFT code, with a search for lower electronic states, 2 runs (120 to 125 atoms): 376 to 1,202 s each on 32 vCPUs (AMD EPYC, Intel Xeon).", "rev-vdW-DF2 force constants of an adsorbate by finite differences in our DFT code (125 atoms): 1,471 s on 16 vCPUs (AMD EPYC)."]}